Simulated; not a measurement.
{"formula": "Ba3MnMo2O9", "space_group": "C2", "property": "magnetic ground state among collinear orders", "method": {"name": "r²SCAN+U (U = 1.7 eV on Mn and 2.7 eV on Mo)", "program": "dft", "known_error": "On oxides and halides with a U in our tests, it told rightly whether a magnet has a net moment or is an antiferromagnet in 158 of 184, missed measured ordered moments by 0.3 μB on average, and gave an order to 10 of 11 that really have none. Its competing phases and elements may have used one too. Put on one zero, their energies agreed within 0.13 meV per atom in nine of ten, but about one magnetic run in fifty ended in another state."}, "notes": ["The moments are spins alone, and a site's is that within a sphere whose radius is about 0.4 of its atom's shortest bond. That holds only a third to three quarters of a 4d or 5d ion's spin.", "A label such as O1 counts that element's sites, in the structure's order.", "The gap in r²SCAN+U may be too narrow, but a U on Mo or W can also open a gap in a crystal that is really a metal.", "With a U, an order of the d orbitals can distort a crystal far more than it really does."], "caution": "Some of these results are doubtful; see the notes after them.", "structure": {"cell": {"a": 10.108, "b": 5.763, "c": 7.114, "beta": 90.73}, "sites": [["Ba", "2a", 0, 0, 0], ["Ba", "4c", 0.1666, 0.495, 0.3365], ["Mn", "2b", 0, 0.9997, 0.5], ["Mo", "4c", 0.1658, 0.4944, 0.8281], ["O", "2a", 0, 0.4992, 0], ["O", "4c", 0.0872, 0.2558, 0.6772], ["O", "4c", 0.0896, 0.7346, 0.6865], ["O", "4c", 0.1745, 0.9911, 0.3248], ["O", "4c", 0.2466, 0.2756, 0.0021]], "relaxed_in": "r²SCAN+U (U = 1.7 eV on Mn and 2.7 eV on Mo)", "starting_structure": "a calculated one from the Open Quantum Materials Database"}, "values": {"magnetic_order": "ferrimagnetic", "kind_of_order_is_decided_in_this_method": false, "net_moment_μB_per_formula_unit": 3.0, "magnetisation_T": 0.17, "site_moments_μB": {"Mn": 4.16, "Mo": -0.46, "O1": -0.04, "O3": 0.05}, "list_of_orders": [{"order": "spins opposed in none of the Mn–Mo pairs at 4.06 Å, none of the Mo–Mo pairs at 4.13 Å, all of the Mn–Mo pairs at 4.14 Å and all of the Mo–Mo pairs at 4.17 Å", "energy_meV_per_magnetic_atom": -16.5}, {"order": "the ground state's order (spins opposed in all of the Mn–Mo pairs at 4.06 Å, none of the Mo–Mo pairs at 4.13 Å, all of the Mn–Mo pairs at 4.14 Å and none of the Mo–Mo pairs at 4.17 Å)", "energy_meV_per_magnetic_atom": -16.3}, {"order": "spins opposed in half of the Mn–Mo pairs at 4.06 Å, half of the Mo–Mo pairs at 4.13 Å, all of the Mn–Mo pairs at 4.14 Å and none of the Mo–Mo pairs at 4.17 Å", "energy_meV_per_magnetic_atom": -14.7}, {"order": "spins opposed in all of the Mn–Mo pairs at 4.06 Å, all of the Mo–Mo pairs at 4.13 Å, all of the Mn–Mo pairs at 4.14 Å and all of the Mo–Mo pairs at 4.17 Å", "energy_meV_per_magnetic_atom": -5.6}, {"order": "parallel spins", "energy_meV_per_magnetic_atom": 0}]}, "ground_state": {"method": "r²SCAN+U", "program": "dft", "energy_above_hull_meV_per_atom": 11}, "notes_on_the_results": {"notes": ["By their coarse meshes of k-points, the list's energies can be several meV off.", "The crystal's relaxation began in space group P-3m1 with 15 atoms in the primitive cell, and didn't keep that symmetry.", "The magnetic order is undecided, since the lowest states are too close to rank with confidence. One of them has opposed spins and no net moment, and the values are for another. Spins are opposed in all of the Mn–Mo pairs at 4.04 Å and in all at 4.08 Å. The pairs that O bridges at over 140° are Mn–O–Mo at 4.04 to 4.13 Å (175 to 178°), all opposed; and Mo–O–Mo at 4.13 Å (173°) and 4.17 Å (178°), all parallel.", "This is the lowest state found from 12 collinear starts. The list's distances and energies, per Mn or Mo atom, are from rougher runs with fewer k-points, on the structure relaxed from parallel spins. With the two compared states relaxed and with the full k-points, this state lies 17.2 meV per Mn or Mo atom below parallel spins. The order that is lowest in the list ends 0.1 meV per Mn or Mo atom above this one. The gap depends on the order: in r²SCAN+U and on the same k-points, another state, with opposed spins and no net moment, has a gap that is 0.43 eV wider. The list leaves out further states, from −11.3 up.", "The electrons with a U may settle in several states, and this is the lowest that a search found in this cell. The orbitals with a U have less symmetry than the starting structure, and the atoms were free to follow. A run that starts from free atoms' orbitals, with high parallel spins, ends instead in a metal. That lies 8 meV per atom above the lowest state that a search of the orbitals finds, with both on a starting guess that a learned potential had relaxed and DFT hadn't."]}}